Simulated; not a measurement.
{"formula": "Sc6PuO12", "space_group": "R-3", "property": "orbital make-up of the electronic states", "method": {"name": "r²SCAN+U (U = 1 eV on Pu), with Löwdin's projections of the states", "program": "dft", "known_error": "We haven't tested it with a U on an f shell, and without a U another choice of orbitals often changes a share by 10 to 60% of itself, and typically moves a centre by 0.1 eV, or by 0.3 for an early metal's d and 0.7 for a metal's p."}, "notes": ["The DFT code projects the states on free atoms' orbitals, made orthogonal by Löwdin's method, and our own script averages over energy, so counts and shares are approximate.", "A shell's centre is the mean energy of the middle 80% of its filled states, over all its element's atoms, and its marks are the means around their 10% and 90% points. Its count includes its share of the bonds, so a formally empty shell has one too.", "What a shell has below the lowest energy that is counted, as in the 2s bands of N, O and F, is left out, so its count can be short.", "Energies are from the valence-band top, and states are counted down to −12 eV. A shell may have gaps between its marks, so its centre is a mean and needn't be a level. Weight in a distant band can pull a mark far out, and the centre too.", "The U lowers the filled states of the shell that it acts on and raises the empty ones, so these figures depend on its size.", "In reality the 5f states of Pu are much changed by spin–orbit coupling and by correlation, which are left out, so their figures are only a rough guide.", "The shares of the highest filled and the lowest empty state are means over any states that are degenerate with them. Those within 0.3 eV can differ, since a flatter band nearby can outweigh that state.", "The rest of the states lies in shells that aren't named, such as most elements' outer s, or in no orbital, as between the atoms. Most metals' empty p shells aren't projected on, so their neighbours' counts and shares take in part of that weight.", "The d shells of Sc and Pu are wide enough to take in part of the neighbours' states, so their weight in the filled states can be too high.", "The remaining notes are on the crystal's structure and ground state.", "r²SCAN+U can choose the wrong magnetic order, or give one to a crystal that really has none."], "caution": "The crystal's structure or ground state is in some doubt; see the notes after the results.", "values": {"filled_shells": {"Sc 3d": {"electrons_per_atom": 1.2, "centre_eV": -2.89, "lower_mark_eV": -4.2, "upper_mark_eV": -1.4}, "Pu 6d": {"electrons_per_atom": 1.6, "centre_eV": -3.99, "lower_mark_eV": -4.7, "upper_mark_eV": -2.3}, "Pu 5f": {"electrons_per_atom": 4.7, "centre_eV": -2.01, "lower_mark_eV": -3.6, "upper_mark_eV": -0.4}, "O 2p": {"electrons_per_atom": 4.8, "centre_eV": -2.51, "lower_mark_eV": -4.2, "upper_mark_eV": -1.0}}, "shares_within_0.3_eV_of_the_valence_band_top_percent": {"Pu 5f": 54, "O 2p": 40, "Sc 3d": 4, "the rest": 2}, "shares_within_0.3_eV_of_the_conduction_band_bottom_percent": {"Pu 5f": 80, "O 2p": 16, "Sc 3d": 3, "the rest": 2}, "shares_of_the_highest_filled_state_percent": {"Pu 5f": 48, "O 2p": 47, "Sc 3d": 3, "the rest": 2}, "shares_of_the_lowest_empty_state_percent": {"Pu 5f": 81, "O 2p": 15, "Sc 3d": 1, "the rest": 3}, "other_spins_edge_below_the_valence_band_top_eV": 0.56, "other_spins_edge_above_the_conduction_band_bottom_eV": 0.67, "top_and_bottom_have_opposite_spins": false}, "structure": {"cell": {"a": 9.396, "c": 8.796}, "sites": [["Sc", "18f", 0.0295, 0.2459, 0.6368], ["Pu", "3a", 0, 0, 0], ["O", "18f", 0.0232, 0.197, 0.8788], ["O", "18f", 0.0234, 0.2143, 0.3929]], "relaxed_in": "r²SCAN+U (U = 1 eV on Pu)", "starting_structure": "a calculated one from the Alexandria database"}, "ground_state": {"method": "r²SCAN+U", "program": "dft", "energy_above_hull_meV_per_atom": 38, "magnetic_order": "ferromagnetic", "kind_of_order_is_decided_in_this_method": false}, "notes_on_the_results": {"notes": ["The remaining notes are on the crystal's structure and ground state.", "The ground state's moments on plutonium are the spins alone, without the orbital moments that spin–orbit coupling brings. The real moments on plutonium, and their order, may be quite different, or they may vanish.", "The magnetic order is undecided, since the lowest states are too close to rank with confidence.", "The gap depends on the order: in r²SCAN+U and on the same k-points, another state, with opposed spins and no net moment, has a gap that is 0.05 eV wider.", "An order of the f orbitals strains the crystal by up to 1.0% and shifts atoms by up to 0.04 Å, which is averaged out in the structure that is given.", "The electrons with a U may settle in several states, and this is the lowest that a search found in this cell."]}, "run_times": {"this_property": ["r²SCAN+U single point with density of states (19 atoms, 100 k-points, 900-point k-mesh for the density of states, spin-polarised): 4.6 min on 16 vCPUs (Intel Xeon)."]}}